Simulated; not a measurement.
{"step": "WO(C2H5)F3* → WO(C2H4)F3* + H*", "face": "W(110)", "about": "Part of a network of reactions for the thermal atomic layer deposition of W on itself. The slab was cut from the crystal at rev-vdW-DF2's lattice (a = 3.172 Å), and is 6.7 Å thick, with its lowest 50% of atoms held. In rev-vdW-DF2's tests of this slab with Cl, CO and an adatom, a finer k-mesh than the energies' moved an energy of adsorption by up to 0.04 eV (2.1%), a wider cell (where the site was the same) by 0.010 eV (0.5%), and more held layers by 0.02 eV (0.8%), where the percentages are of those energies' mean size.", "method": "Plane-wave PAW DFT in our DFT code. rev-vdW-DF2 made the structures and vibrations, from starts that learned potentials proposed, and r²SCAN+rVV10, optB88-vdW and RPBE are single points on those structures. optB88-vdW is close kin to rev-vdW-DF2, so their agreement shows little, and RPBE has no dispersion, so it binds large fragments too weakly. A star marks what is adsorbed. Each fragment is alone in its cell on a clean face, where a film that grows is crowded and rough. Energies are electronic, with no zero-point energy unless they say so. The slab is W64, with its lowest 32 atoms held, in a cell of 1.14 nm² by 25 Å, with a dipole correction. Its k-mesh is 3×3 for structures and 3×3 for energies, which are extrapolated from a Gaussian smearing of 0.2 eV. Each energy had a search for lower electronic states. rev-vdW-DF2's also tested for a magnet, and the other methods have spin only where it found one. Wavenumbers are with the slab held still, so by the reduced mass the stretch of a bond to one of its atoms is too low, by up to about half where that atom is much the lighter. Reactants and products are each at their lowest found, and apart, from runs that aren't among those timed here. Atoms count as bonded within 1.22 times the sum of their covalent radii plus 0.1 Å, and hollows of different stacking aren't told apart.", "search": "The learned potential PET-MAD began 18 scans and 40 guesses with the bonds half made, and refined the lowest, which it also tried at 24 other places. Another learned potential climbed from 32 copies of the lowest tops. DFT tried 4 of the lowest paths, and a lower one may exist. Moves between sites and conformers are taken to be faster than the step. One calculator jumped between all these structures, which is the likely cause of any warning on its trajectory's energy.", "known_errors": ["Against 15 barriers of small molecules on Ru, Rh, Ir and NiAl, derived from measurements (three are those of functionals that match molecular beams, one of them RPBE), the mean absolute error was 0.41 eV (46% of the mean size) in rev-vdW-DF2, 0.50 (55%) in r²SCAN+rVV10, 0.35 (39%) in optB88-vdW and 0.16 (18%) in RPBE. On average rev-vdW-DF2 put the 7 from the gas 0.56 eV (77%) too low, the 5 splittings on the surface 0.29 eV (31%) too low and the 3 recombinations 0.28 eV (22%) too high. In rev-vdW-DF2, 29 differences between them of over 0.2 eV (0.87 on average) were 58% off, and 86% had the right sign. So rev-vdW-DF2 missed our pass mark (0.2 eV and 25%, with differences under 50% off and 85% right in sign). RPBE met it. Trends between faces are barely tested. No measured case had a halogen, a precursor or a large ligand, or was on Mo or a silicide.", "In all 26 whole reactions that were checked against tabulated enthalpies (of metal halides, carbonyls and RuO₄), all four methods put the way from the gaseous precursor to the film too far uphill, by a mean 1.6 to 1.9 eV a molecule (47% to 57% of the mean size). Their spread doesn't show this error, and how it's shared among the steps is unknown.", "A random 162 steps were searched again on PET-MAD alone, about three times as hard and from another seed. In rev-vdW-DF2 its top was over 0.1 eV lower (about 14% of a typical barrier) in 24, and that much higher in 11. Only 10 of the lower ones were converged saddles that lead to the products, and those were at most 0.5 eV lower.", "As a test of the program alone, VASP made r²SCAN+rVV10 single points on the same structures for 1099 steps of smaller fragments without spin. Its barriers differed from our DFT code's by a mean 0.004 eV (0.6% of their mean size), and by at most 0.03."], "outcome": "The top is a saddle that was converged on DFT's forces, with a negative curvature along its mode. DFT relaxations from its two sides gave the structures before and after it. Those could stop at 0.05 eV/Å, so either may be a shelf and no true minimum.", "top_above_the_reactants_eV": {"rev-vdW-DF2": 0.76, "r²SCAN+rVV10": 0.86, "optB88-vdW": 0.85, "RPBE": 0.8, "range": "0.10 eV, 12% of their mean size (0.10 eV without RPBE)"}, "reaction_energy_eV": {"rev-vdW-DF2": -0.84, "r²SCAN+rVV10": -0.98, "optB88-vdW": -0.69, "RPBE": -0.76, "range": "0.29 eV, 35% of their mean size (0.29 eV without RPBE)", "signs": "agree"}, "rates": {"about": "By transition-state theory, at kT/h over the highest in free energy of the top and the two sides, with no tunnelling, diffusion or count of equivalent paths. Where two fragments meet, a constant is per site, and is to be multiplied by both coverages. The adsorbate's atoms vibrate harmonically on a rigid slab, with imaginary modes and those under 50 cm⁻¹ raised to that, which understates the entropy of what is loosely bound.", "°C": [200, 300, 400], "forward": {"rev-vdW-DF2_zero_point_change_to_the_top_eV": -0.21, "rev-vdW-DF2_prefactor_over_the_top_at_300_°C_per_s": "3.7e+12", "log10_rate_constant_per_s": {"rev-vdW-DF2": [6.7, 7.7, 8.5], "r²SCAN+rVV10": [5.6, 6.9, 7.8], "optB88-vdW": [5.7, 6.9, 7.8], "RPBE": [6.2, 7.4, 8.2], "range": [1.1, 0.8, 0.7], "range_without_RPBE": [1.1, 0.8, 0.7]}}, "backward": {"rev-vdW-DF2_zero_point_change_to_the_top_eV": -0.05, "rev-vdW-DF2_prefactor_over_the_top_at_300_°C_per_s": "1.7e+13", "log10_rate_constant_per_s": {"rev-vdW-DF2": [-3.2, -0.3, 1.8], "r²SCAN+rVV10": [-5.8, -2.4, -0.1], "optB88-vdW": [-2.7, 0.1, 2.1], "RPBE": [-2.9, 0.0, 2.0], "range": [3.1, 2.5, 2.2], "range_without_RPBE": [3.1, 2.5, 2.2]}}}, "in_rev-vdW-DF2": {"apart": {"WO(C2H5)F3*": "W to 4 W; C to 1 W; H to 1 W; F to 1 W (×2); O to 3 W", "WO(C2H4)F3*": "W to 4 W; C to 1 W; C to 3 W; H to 1 W (×2); F to 1 W (×2); O to 1 W", "H*": "H to 3 W"}, "along_the_path": {"before": {"eV_against_the_top_on_the_structures_mesh": -0.58, "parting_C5–H6_Å": 1.11, "bonded": "W to 4 W; C to 1 W; H to 1 W; F to 1 W (×2); O to 1 W"}, "top": {"eV_against_the_top_on_the_structures_mesh": 0.0, "parting_C5–H6_Å": 1.56, "bonded": "W to 4 W; C to 1 W (×2); H to 1 W; H to 2 W; F to 1 W (×2); O to 1 W"}, "after": {"eV_against_the_top_on_the_structures_mesh": -1.58, "parting_C5–H6_Å": 3.15, "bonded": "W to 4 W; C to 1 W; C to 3 W; H to 3 W; H to 1 W (×2); F to 1 W (×2); O to 1 W"}}, "at_the_top": {"bonds_to_the_slab_Å": {"W1–W(s)": [2.69, 2.71, 2.91, 3.06], "C2–W(s)": [2.41], "H3–W(s)": [2.04], "C5–W(s)": [2.45], "H6–W(s)": [1.83, 2.11], "F9–W(s)": [2.16], "F11–W(s)": [2.08], "O12–W(s)": [2.03]}, "own_bonds_Å": {"W1–C2": 2.17, "C2–H3": 1.21, "C2–C5": 1.49, "W1–F9": 2.07, "W1–F10": 1.93, "W1–F11": 2.18, "W1–O12": 1.83}, "bader_charge_e": -1.79, "bader_charges_e": {"W1": 1.96, "C2": -0.46, "C5": -0.2, "F9": -0.68, "F10": -0.64, "F11": -0.7, "O12": -0.99}, "work_function_eV": {"clean": 5.02, "with_it": 5.46}, "d_band_centre_of_the_bonded_atoms_when_clean_eV": 0.0, "largest_move_of_a_slab_atom_Å": 0.19, "wavenumbers_cm-1": "961i 81 83 115 123 148 164 170 190 225 273 279 297 309 360 415 430 437 461 527 575 640 680 709 927 998 1057 1084 1168 1366 1376 1624 1729 2916 2934 2994", "structure_Å": "W1 0.00 0.00 2.14; C2 -1.43 -1.62 2.37; H3 -1.19 -2.54 1.62; H4 -1.01 -2.12 3.27; C5 -2.92 -1.47 2.40; H6 -3.47 -2.54 1.41; H7 -3.26 -0.43 2.50; H8 -3.43 -2.08 3.17; F9 0.96 1.84 2.17; F10 -0.15 0.26 4.05; F11 -1.74 1.30 2.20; O12 1.48 -1.08 2.19; W(s) -1.02 -1.29 0.02; W(s) -1.85 1.34 0.12; W(s) 1.76 -1.24 0.19; W(s) 0.92 1.44 0.04; W(s) -3.77 -1.28 0.12; W(s) -2.83 -3.90 -0.07"}}, "run_times": ["a search for a fragment's poses with the learned potential PET-MAD (76 atoms): 766 s on 16 vCPUs (Intel Xeon).", "a search for a step's saddles with the learned potential PET-MAD (76 atoms): 527 s on 16 vCPUs (Intel Xeon).", "rev-vdW-DF2 search for a saddle and its ends in our DFT code, with the learned potential PET-MAD choosing the steps, 2 runs (76 atoms): 1,407 to 2,321 s each on 16 vCPUs (AMD EPYC, Intel Xeon).", "rev-vdW-DF2 relaxation of a slab in our DFT code (64 atoms): 78 s on 16 vCPUs (Intel Xeon).", "rev-vdW-DF2 single point on a slab in our DFT code, with a search for lower electronic states, 3 runs (64 to 76 atoms): 122 to 781 s each on 16 vCPUs (AMD EPYC, Intel Xeon).", "r²SCAN+rVV10 single point on a slab in our DFT code, with a search for lower electronic states, 2 runs (64 to 76 atoms): 151 to 226 s each on 16 vCPUs (AMD EPYC).", "optB88-vdW single point on a slab in our DFT code, with a search for lower electronic states, 2 runs (64 to 76 atoms): 45 to 98 s each on 16 vCPUs (AMD EPYC, Intel Xeon).", "RPBE single point on a slab in our DFT code, with a search for lower electronic states, 2 runs (64 to 76 atoms): 29 to 85 s each on 16 vCPUs (AMD EPYC).", "searches for saddles and their ends with a learned potential, and not DFT (76 atoms): 19 s on one shared H100.", "rev-vdW-DF2 force constants of an adsorbate by finite differences in our DFT code, 2 runs (76 atoms): 1,002 to 3,807 s each on 16 vCPUs (AMD EPYC, Intel Xeon)."]}